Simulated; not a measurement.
{"formula": "CdCN2", "space_group": "R-3m", "property": "point defect", "of": {"defect": "N vacancy"}, "method": {"name": "HSE06 supercell at one k-point, with the atoms held where r²SCAN left them after a search in PBEsol, and corrected for its size", "program": "VASP 6.6.1, with our DFT code for the band gap and the permittivities, and pydefect 0.10.1 for the correction", "known_error": "Seven anion vacancies' levels were 0.5 eV from measured ones on average."}, "notes": ["Charges from +3 to +1 were calculated, in a supercell of 64 atoms whose images lie 9.5 Å apart. There, at one mean-value k-point, away from Γ, VASP relaxed four defect structures with PBEsol, and then, with r²SCAN, the best at each charge that the defect held. A relaxation stops, often at its first step in the second functional, once it is predicted to gain under 4 meV more in the first or 8 meV in the second, and that gain is counted. One that runs out of steps may have up to 50 meV left. The size correction (after Kumagai and Oba) uses a static permittivity of 8.1 to 16.9 by axis.", "The remaining notes are on the crystal's structure and ground state.", "The gap in r²SCAN is typically 20 to 30% too narrow, by our tests."], "caution": "Some of these results are doubtful; see the notes after them.", "values": {"host_band_gap_eV": 3.63, "stable_charges": null, "transition_levels": [{"charges": "+1/0", "above_valence_band_eV": null, "below_conduction_band_eV": null}]}, "structure": {"cell": {"a": 3.547, "c": 14.549}, "sites": [["Cd", "3a", 0, 0, 0], ["C", "3b", 0, 0, 0.5], ["N", "6c", 0, 0, 0.4156]], "relaxed_in": "r²SCAN", "starting_structure": "a measured one from the Crystallography Open Database"}, "ground_state": {"method": "r²SCAN", "program": "our DFT code", "energy_above_hull_meV_per_atom": 0, "magnetic_order": "none"}, "notes_on_the_results": {"notes": ["VASP then ran HSE06 on two of the defect's structures and on the perfect cell, with the atoms held. Those are the states that were stable in r²SCAN or might become so, and the hybrid hasn't tested any other charge. The valence-band top is the perfect cell's highest level, moved by r²SCAN's step from its k-point to the true top, and the gap of 3.6 eV is HSE06's by our DFT code.", "The study in r²SCAN has these doubts. At a charge of 0 the electron is loosely trapped. In our tests such ones came out up to 1.1 eV deeper than in HSE06, so that charge's energy and levels aren't settled. A separate search, for the crystal's doping limits, found this defect lower, with a formation energy at the valence-band top of 4.75 eV at a charge of −1, 8.56 eV at −2, 12.19 eV at −3 and 16.34 eV at −4. So which charges are stable isn't settled, nor is any level or energy that this undercuts. With the Fermi level at the conduction-band bottom, Cd on N's site and a distant vacancy of Cd together cost 1.4 eV less, so there this vacancy may turn into such a pair. The hybrid ran only on its structures, so a level beside a charge of +1, 0, −1, −2, −3 and −4 isn't settled here either.", "As the Fermi level rises through the gap, the defect's charge seems to go from +1 to 0. (+1/0) isn't settled: at a charge of 0, the study in r²SCAN, with self-interaction taken out, traps its electron, and the hybrid binds it less than that study does, and by under 0.6 eV if at all, on a structure from that study. It isn't known whether the defect can turn negative.", "Counting from the valence-band top, the study from r²SCAN's energies, in the same gap, has (+1/0) at 2.74 eV. That study's energy at a charge of 0 isn't plain r²SCAN's, whose self-interaction tends to spread a carrier. The trapped electron's energy is taken from its orbital, as calculated in the same structure without that carrier. Not all of that study's levels are settled.", "At a charge of +1, its nearest C (at first 1.23 Å away) moves about 0.55 Å inwards.", "At a charge of +1, HSE06 leaves a force of 1.0 eV/Å, net of any in the perfect cell, on an atom, so that state might gain up to some tenths of an eV by relaxing. With self-interaction taken out, the study in r²SCAN traps an electron 0.89 eV from the conduction-band bottom, at a charge of 0. Methods can differ by half an eV or more on such a carrier, even on one structure.", "These further numbers aren't settled. A state at a charge of 0 isn't counted, since a carrier is bound less than in r²SCAN with its self-interaction taken out. If it is counted, then by HSE06's own states, at +1 and 0, (+1/0) lies 0.58 eV below the conduction-band bottom.", "No starting structure put a second electron into the first one's distortion, so a state with two may lie lower than any here, which would deepen its level or add one.", "HSE06 often makes so wide a gap too narrow, by a few tenths of an eV or, in the widest, by over 2 eV, so levels may lie further from one edge or both than is given, and one just inside the true gap may be missed."]}, "run_times": {"this_property": ["Our DFT code, r²SCAN single point (4 atoms, 196 k-points): 4 s on 4 vCPUs (AMD EPYC).", "Our DFT code, HSE06 single point with band energies (4 atoms, 196 k-points, bands at 2 k-points): 13 s on 16 vCPUs (AMD EPYC).", "Our DFT code, r²SCAN single point with band energies (4 atoms, 320 k-points, bands at 4 k-points): 4 s on 4 vCPUs (AMD EPYC).", "Our DFT code, r²SCAN DFPT Γ-point phonons, permittivity and Born charges with their ground state (4 atoms, 320 k-points, further k-points of its own for the field's response): 14 s on 4 vCPUs (AMD EPYC).", "pydefect, finite-size charge corrections, 13 runs: 2 to 4 s each on 4 vCPUs, summing to 31 s.", "Its runs, timed or not, include those on the perfect crystal, and the semilocal search for the defect's structures."]}}